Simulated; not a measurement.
{"material": "NbSn2", "space_group": "Fddd (70)", "method": "Plane-wave PAW DFT in our DFT code, on a perfect, fully ordered crystal, which may really be disordered, or stable only at another pressure or temperature. The main method, r²SCAN, relaxed it at 0 K within its space group, and searched its primitive cell for a lower electronic or magnetic state. Its Fermi surface is in r²SCAN, PBEsol, LAK (the meta-GGA of Lebeda, Aschebrock and Kümmel), HSE06 and r²SCAN with spin–orbit coupling, all from that structure and any moments, with no further search. Spin–orbit coupling is left out unless it's named. The interpolated bands were cut into sheets at a row of energies, for a thermal mean at 295 K, and Chambers's formula was summed over the electrons' semiclassical orbits on them, without magnetic breakdown. Except in any section on phonons, the scattering isn't calculated. Every state is assumed to have either the same mean free path λ or the same relaxation time, whose size then cancels from the weak-field Hall coefficient. In r²SCAN, PBEsol, LAK, HSE06 and r²SCAN with spin–orbit coupling the sheets are the program's coarser ones, since the run with the usual ones failed. The Hall tensors for assumed scattering in r²SCAN, PBEsol, LAK, HSE06 and r²SCAN with spin–orbit coupling, at 295 K, and any bands' parts of them, come instead from further runs, in which our own code summed the weak-field limit of Chambers's formula over the sheets' triangles, with no orbits. Those sheets were cut at the usual accuracy.", "definitions": "The Hall tensor R is that of E = (R B) × J, and is negative for electrons. Its mean is a third of its trace. The Hall density is 1/|eR|, from that mean, and counts the carriers only for a single round pocket. ρλ is the resistivity times an equal path, and its mean is that of the mean conductivity. The Hall mobility is the size of the mean R over the mean resistivity, so in an anisotropic metal it mixes directions. It's left out where the anisotropy is extreme, or puts it above the mobility for every choice of axes. The ballistic conductance is per area of the named plane. x lies along a, y in the plane of a and b, and z at right angles to both.", "tests": "Our tests, as shares of a Hall tensor's largest component (or of 0.5e-10 m³/C, if that is more), for assumed scattering: in the main method, finer meshes and sheets moved about 4,000 metals' tensors at 0 K by a median 0.3%, about one in 100 by over 10%, and the worst by 56%. Our own sum over the triangles stands in for the orbits where the usual sheets failed, where ρλ differs over tenfold between directions, or where the tensors at 0 and 295 K lie very far apart. In PBEsol, VASP with BoltzTraP2 repeated 131 cells of up to 8 atoms within a median 2.5% for equal paths and 5% for equal times, though a tenth were over about 20% off, and the worst 73%. The finer settings moved the mean transverse magnetoresistance at 100 T nm by a median 0.3% of itself and up to 20%, where it's over 0.001%. HSE06's k-mesh is twice as coarse as the others', and neither it nor the phonons' meshes were tested.", "lab_check": "Our Hall coefficients missed their lab check, which was fixed beforehand for equal paths. In 15 nonmagnetic compounds at room temperature, two of them silicides and none an aluminide, the main method's differed from the measured ones by a median 59%, with one sign wrong, and 5 of 14 elements' signs were wrong too. For equal times the compounds' differed by 57%, with no sign wrong. With the phonons' own scattering they differed by 39%, with no sign wrong, in the 14 that gave a value. Most of the measurements are of films or were read off figures, and three doubtful ones were left out. Other studies of three of our worst misses, which we looked for only afterwards, differ from those used by up to tenfold and lie nearer to ours, so these figures may overstate our errors up to twofold.", "doubts": ["Some of these results are doubtful; see the notes after them."], "with_the_phonons'_scattering": "Its phonons weren't calculated, so its stability is unchecked too.", "Hall_coefficient_at_295_K_for_assumed_scattering_1e-10_m3_C": {"r²SCAN": {"equal_mean_free_paths": {"field along a": -1.92, "field along b": 2.95, "field along c": -1.58, "mean": -0.182}, "equal_relaxation_times": {"field along a": -6.72, "field along b": -5.64, "field along c": -6.19, "mean": -6.18}}, "PBEsol": {"equal_mean_free_paths": {"field along a": -2.21, "field along b": 2.56, "field along c": 0.226, "mean": 0.189}, "equal_relaxation_times": {"field along a": -7.73, "field along b": -5.88, "field along c": -3.44, "mean": -5.68}}, "LAK": {"equal_mean_free_paths": {"field along a": -1.37, "field along b": 2.79, "field along c": -2.72, "mean": -0.434}, "equal_relaxation_times": {"field along a": -6.19, "field along b": -6.03, "field along c": -8.53, "mean": -6.91}}, "HSE06": {"equal_mean_free_paths": {"field along a": -1.85, "field along b": 3.5, "field along c": -2.04, "mean": -0.131}, "equal_relaxation_times": {"field along a": -6.77, "field along b": -5.64, "field along c": -8.06, "mean": -6.82}}, "r²SCAN with spin–orbit coupling": {"equal_mean_free_paths": {"field along a": -1.85, "field along b": 4.16, "field along c": -0.493, "mean": 0.605}, "equal_relaxation_times": {"field along a": -6.93, "field along b": -4.51, "field along c": -2.84, "mean": -4.76}}}, "its_mean_for_equal_paths": {"sign": "The methods disagree on its sign.", "range_across_methods_1e-10_m3_C": 1.04, "as_percent_of_their_mean_size": 340.0, "equal_times_give_the_opposite_sign_in": ["PBEsol", "r²SCAN with spin–orbit coupling"]}, "from_that_mean": {"LAK": {"sign": "as of electrons", "Hall_density_1e22_per_cm3": 14.4, "Hall_density_per_atom": 3.24, "Hall_mobility_for_each_nm_of_path_cm2_V_s": 0.209}}, "by_band_in_r²SCAN_for_equal_paths": {"about": "The bands near the Fermi level, upwards in energy, but for those with next to no part. Two that a screw axis sticks together on a face of the zone count as one.", "bands": [{"percent_of_the_conductivity": 7.9, "part_of_the_mean_Hall_coefficient_1e-10_m3_C": 2.47}, {"percent_of_the_conductivity": 55.6, "part_of_the_mean_Hall_coefficient_1e-10_m3_C": 4.44}, {"percent_of_the_conductivity": 29.9, "part_of_the_mean_Hall_coefficient_1e-10_m3_C": -5.3}, {"percent_of_the_conductivity": 6.6, "part_of_the_mean_Hall_coefficient_1e-10_m3_C": -1.79}]}, "magnetoresistance": {"about": "The rise of the resistivity in a field, in % and to no finer than 0.001, for equal paths. It depends only on the field times the path. A mean is over fields and currents along x, y and z. These values have no lab check.", "transverse_mean": {"r²SCAN": {"100 T nm": 4.6, "1000 T nm": 95.0}, "PBEsol": {"100 T nm": 4.7, "1000 T nm": 96.0}, "LAK": {"100 T nm": 4.5, "1000 T nm": 97.0}, "HSE06": {"100 T nm": 4.5, "1000 T nm": 95.0}, "r²SCAN with spin–orbit coupling": {"100 T nm": 3.9, "1000 T nm": 91.0}}, "longitudinal_mean": {"r²SCAN": {"100 T nm": 1.8, "1000 T nm": 25.0}, "PBEsol": {"100 T nm": 1.9, "1000 T nm": 26.0}, "LAK": {"100 T nm": 1.7, "1000 T nm": 25.0}, "HSE06": {"100 T nm": 1.7, "1000 T nm": 25.0}, "r²SCAN with spin–orbit coupling": {"100 T nm": 1.5, "1000 T nm": 25.0}}, "in_r²SCAN_at_100_T_nm": {"field along x": {"current along x": 1.9, "current along y": 3.1, "current along z": 6.3}, "field along y": {"current along x": 2.7, "current along y": 1.2, "current along z": 5.4}, "field along z": {"current along x": 5.6, "current along y": 4.5, "current along z": 2.3}}}, "Fermi_surface": {"r²SCAN": {"rho_lambda_1e-16_ohm_m2": {"along a": 21.7, "along b": 16.8, "along c": 26.1, "mean": 20.8}, "mean_speed_1e5_m_s": 4.48, "ballistic_conductance_1e15_S_m2": {"(001)": 0.303, "(100)": 0.347, "(010)": 0.401, "(110)": 0.371, "(101)": 0.344, "(011)": 0.396, "(111)": 0.367}}, "PBEsol": {"rho_lambda_1e-16_ohm_m2": {"along a": 22.0, "along b": 17.2, "along c": 25.3, "mean": 20.9}, "mean_speed_1e5_m_s": 4.24, "ballistic_conductance_1e15_S_m2": {"(001)": 0.31, "(100)": 0.344, "(010)": 0.395, "(110)": 0.367, "(101)": 0.342, "(011)": 0.391, "(111)": 0.364}}, "LAK": {"rho_lambda_1e-16_ohm_m2": {"along a": 21.4, "along b": 16.4, "along c": 27.4, "mean": 20.8}, "mean_speed_1e5_m_s": 4.54, "ballistic_conductance_1e15_S_m2": {"(001)": 0.292, "(100)": 0.349, "(010)": 0.407, "(110)": 0.374, "(101)": 0.346, "(011)": 0.398, "(111)": 0.37}}, "HSE06": {"rho_lambda_1e-16_ohm_m2": {"along a": 21.7, "along b": 17.2, "along c": 27.8, "mean": 21.4}, "mean_speed_1e5_m_s": 5.03, "ballistic_conductance_1e15_S_m2": {"(001)": 0.287, "(100)": 0.342, "(010)": 0.39, "(110)": 0.364, "(101)": 0.34, "(011)": 0.384, "(111)": 0.36}}, "r²SCAN with spin–orbit coupling": {"rho_lambda_1e-16_ohm_m2": {"along a": 22.8, "along b": 17.4, "along c": 27.2, "mean": 21.7}, "mean_speed_1e5_m_s": 4.31, "ballistic_conductance_1e15_S_m2": {"(001)": 0.291, "(100)": 0.331, "(010)": 0.386, "(110)": 0.355, "(101)": 0.328, "(011)": 0.38, "(111)": 0.352}}}, "at_0_K": {"Hall_coefficient_1e-10_m3_C": {"r²SCAN": {"equal_mean_free_paths": {"field along a": -2.74, "field along b": 4.38, "field along c": -4.16, "mean": -0.843}, "equal_relaxation_times": {"field along a": -7.18, "field along b": -4.84, "field along c": -9.66, "mean": -7.23}}}, "largest_change_of_a_component_with_finer_meshes_and_sheets_in_r²SCAN": {"equal_mean_free_paths": {"1e-10_m3_C": 0.006, "percent_of_the_largest_component": 0.1}, "equal_relaxation_times": {"1e-10_m3_C": 0.007, "percent_of_the_largest_component": 0.1}}}, "copper_calculated_likewise": {"Hall_coefficient_at_295_K_1e-10_m3_C": {"with_the_phonons'_scattering": {"r²SCAN": -0.399, "PBEsol": -0.389, "RPBE": -0.477}, "equal_mean_free_paths": {"r²SCAN": -0.357, "PBEsol": -0.358, "LAK": -0.35, "HSE06": -0.375}, "equal_relaxation_times": {"r²SCAN": -0.452, "PBEsol": -0.453, "LAK": -0.444, "HSE06": -0.472}}, "transverse_magnetoresistance_at_100_T_nm_percent": {"r²SCAN": 0.027, "PBEsol": 0.027, "LAK": 0.027, "HSE06": 0.028}}, "structure_in_r²SCAN": {"conventional_cell": {"lengths_A": [5.6986, 9.8818, 19.2037], "angles_deg": [90.0, 90.0, 90.0]}, "primitive_vectors_A": [[0.0, 4.9409, 9.6019], [2.8493, 0.0, 9.6019], [2.8493, 4.9409, 0.0]], "fractional_sites": [["Nb", 0.8772, 0.8772, 0.6228], ["Nb", 0.6228, 0.6228, 0.8772], ["Nb", 0.3728, 0.3728, 0.6272], ["Nb", 0.6272, 0.6272, 0.3728], ["Sn", 0.9185, 0.5815, 0.9185], ["Sn", 0.5815, 0.9185, 0.5815], ["Sn", 0.3315, 0.6685, 0.3315], ["Sn", 0.6685, 0.3315, 0.6685], ["Sn", 0.1671, 0.1671, 0.3329], ["Sn", 0.3329, 0.3329, 0.1671], ["Sn", 0.0829, 0.0829, 0.9171], ["Sn", 0.9171, 0.9171, 0.0829]]}, "notes_on_the_results": {"doubts": ["In HSE06 the program warned of a possible lower state, with a gap or unpaired spins, though true metals can get that warning too. None was searched for.", "For a field along at least one axis, the Hall coefficient's sign depends on the scattering.", "In r²SCAN its bands' parts of the mean Hall coefficient for equal paths nearly cancel, so unequal scattering could change even its sign."]}, "run_times": ["r²SCAN relaxation of the crystal, with a search for lower electronic states, in our DFT code (12 atoms): 671 s on 32 vCPUs (Intel Xeon).", "r²SCAN Fermi sheets at 295 K, with their orbits in a magnetic field, in our DFT code, in which at least one calculation stopped for want of memory: 151 s on 16 vCPUs (Intel Xeon).", "r²SCAN Fermi sheets at 295 K, with their orbits in a magnetic field, in our DFT code (12 atoms): 279 s on 16 vCPUs (Intel Xeon).", "r²SCAN Fermi sheets at 0 K, with their orbits in a magnetic field, in our DFT code, 2 runs (12 atoms): 56 to 178 s each on 16 vCPUs (AMD EPYC, Intel Xeon).", "PBEsol Fermi sheets at 295 K, with their orbits in a magnetic field, in our DFT code, in which at least one calculation stopped for want of memory: 222 s on 16 vCPUs (Intel Xeon).", "PBEsol Fermi sheets at 295 K, with their orbits in a magnetic field, in our DFT code (12 atoms): 86 s on 16 vCPUs (AMD EPYC).", "LAK Fermi sheets at 295 K, with their orbits in a magnetic field, in our DFT code, in which at least one calculation stopped for want of memory: 300 s on 16 vCPUs (AMD EPYC 9755).", "LAK Fermi sheets at 295 K, with their orbits in a magnetic field, in our DFT code (12 atoms): 73 s on 16 vCPUs (AMD EPYC).", "HSE06 Fermi sheets at 295 K, with their orbits in a magnetic field, in our DFT code, in which at least one calculation stopped for want of memory: 336 s on 16 vCPUs (AMD EPYC 9R45).", "HSE06 Fermi sheets at 295 K, with their orbits in a magnetic field, in our DFT code (12 atoms): 125 s on 16 vCPUs (AMD EPYC).", "r²SCAN with spin–orbit coupling Fermi sheets at 295 K, with their orbits in a magnetic field, in our DFT code, in which at least one calculation stopped for want of memory: 1,014 s on 16 vCPUs (Intel Xeon).", "r²SCAN with spin–orbit coupling Fermi sheets at 295 K, with their orbits in a magnetic field, in our DFT code (12 atoms): 171 s on 16 vCPUs (AMD EPYC).", "r²SCAN Fermi sheets at 295 K, for the sum over their triangles, in our DFT code (12 atoms): 360 s on 16 vCPUs (AMD EPYC).", "PBEsol Fermi sheets at 295 K, for the sum over their triangles, in our DFT code (12 atoms): 595 s on 16 vCPUs (Intel Xeon).", "LAK Fermi sheets at 295 K, for the sum over their triangles, in our DFT code (12 atoms): 608 s on 16 vCPUs (AMD EPYC 9755).", "HSE06 Fermi sheets at 295 K, for the sum over their triangles, in our DFT code (12 atoms): 1,705 s on 16 vCPUs (Intel Xeon).", "r²SCAN with spin–orbit coupling Fermi sheets at 295 K, for the sum over their triangles, in our DFT code, in which at least one calculation stopped for want of memory (12 atoms): 373 s on 16 vCPUs (Intel Xeon).", "r²SCAN with spin–orbit coupling Fermi sheets at 295 K, for the sum over their triangles, in our DFT code (12 atoms): 1,253 s on 32 vCPUs (Intel Xeon)."]}